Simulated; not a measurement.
{"formula": "Sr2Pd4Sn3", "space_group": "Cmce", "property": "Mössbauer parameters", "of": {"nucleus": "119Sn"}, "method": {"name": "r²SCAN", "program": "dft", "known_error": "In our tests its isomer shifts missed 27 measured ones by 0.12 mm/s on average, and its splittings were typically a quarter off, and too large for tin(II)."}, "notes": ["The parameters are for atoms at rest. Velocities are for the γ ray of 23.87 keV. The splitting has the sign of eQVzz, for the excited level's tabulated quadrupole moment Q of −132 mb (Stone, IAEA, INDC(NDS)-0833, 2021). A site's number counts its element's sites in the structure's order.", "The isomer shift is against CaSnO₃ or SnO₂, from the density at the nucleus by a straight line that is fitted to the measured shifts of 27 sites. How well it ranks similar crystals hasn't been tested.", "Spin–orbit coupling is left out, which can move the gradients at and beside Sn. In our tests it moved some heavy elements' by next to nothing, and Bi's in Bi₂Se₃ by over half."], "values": {"sites": {"Sn1": {"isomer_shift_mm_per_s": 1.62, "quadrupole_splitting_mm_per_s": -0.64, "Vzz_1e21_V_per_m2": 7.72, "asymmetry": 0.19, "Vzz_axis": "at 88° to its shortest bond (to Pd)"}, "Sn2": {"isomer_shift_mm_per_s": 1.99, "quadrupole_splitting_mm_per_s": 1.15, "Vzz_1e21_V_per_m2": -12.7, "asymmetry": 0.75, "Vzz_axis": "along b (towards a neighbouring Pd)"}}, "mean_isomer_shift_mm_per_s": 1.87}, "structure": {"cell": {"a": 6.304, "b": 16.612, "c": 7.542}, "sites": [["Sr", "8f", 0, 0.1011, 0.4146], ["Pd", "8e", 0.25, 0.4277, 0.25], ["Pd", "8f", 0, 0.1711, 0.0118], ["Sn", "4a", 0, 0, 0], ["Sn", "8e", 0.25, 0.2628, 0.25]], "relaxed_in": "r²SCAN", "starting_structure": "a calculated one from the Alexandria database"}, "ground_state": {"method": "r²SCAN", "program": "dft", "energy_above_hull_meV_per_atom": 31, "magnetic_order": "none"}, "notes_on_the_results": {"notes": ["At Sn1, a coarser mesh of k-points changes the quadrupole splitting by 0.04 mm/s.", "By Löwdin's projections, Sn1's valence shell holds 1.29 s and 2.94 p electrons, of which the p orbital along the axis of Vzz holds 0.94 electrons, and the two across it 1.00 each on average; Sn2's valence shell holds 1.38 s and 2.68 p electrons, of which the p orbital along the axis of Vzz holds 1.00 electrons, and the two across it 0.84 each on average. These counts move charge from anions to cations, so they compare only between sites with like neighbours, and to about 0.03 electron. In our tests an imbalance of under 0.2 electron followed the gradient poorly. In a few test crystals an s electron was worth about +3.6 mm/s of shift, and a p electron −0.4."]}, "run_times": {"this_property": ["r²SCAN single point with electric field gradients, 2 runs (18 atoms): 25 s (480 k-points) and 26 s (216 k-points) on 16 vCPUs (Intel Xeon).", "r²SCAN single point (18 atoms, 216 k-points): 35 s on 16 vCPUs (Intel Xeon).", "Together these used 23 vCPU-minutes."]}}